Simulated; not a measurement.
{"formula": "Cs3SnBr7", "space_group": "P4/mbm", "property": "orbital make-up of the electronic states", "method": {"name": "r²SCAN+rVV10, with Löwdin's projections of the states", "program": "our DFT code", "known_error": "In our tests on 61 crystals, our DFT code and VASP agreed within 0.05 eV on a centre and 1 point on a share nine times in ten, but another choice of orbitals often changes a share by 10 to 60% of itself, and typically moves a centre by 0.1 eV, or by 0.3 for an early metal's d and 0.7 for a metal's p."}, "notes": ["Our DFT code projects the states on free atoms' orbitals, made orthogonal by Löwdin's method, and our own script averages over energy, so counts and shares are approximate.", "A shell's centre is the mean energy of the middle 80% of its filled states, over all its element's atoms, and its marks are the means around their 10% and 90% points. Its count includes its share of the bonds, so a formally empty shell has one too.", "Energies are from the valence-band top, and states are counted down to −17 eV. A shell may have gaps between its marks, so its centre is a mean and needn't be a level. Weight in a distant band can pull a mark far out, and the centre too.", "The shares of the highest filled and the lowest empty state are means over any states that are degenerate with them. Those within 0.3 eV can differ, since a flatter band nearby can outweigh that state.", "The rest of the states lies in shells that aren't named, such as most elements' outer s, or in no orbital, as between the atoms. Most metals' empty p shells aren't projected on, so their neighbours' counts and shares take in part of that weight.", "The empty d shell of Cs isn't projected on, so the other atoms' shares take in part of that weight.", "These states are calculated without spin–orbit coupling, which would split Br 4p, Cs 5p and Sn 5p.", "The remaining notes are on the crystal's structure and ground state.", "The gap of a halide in r²SCAN+rVV10 is typically 25 to 35% too narrow, by our tests.", "With spin–orbit coupling a gap in r²SCAN+rVV10 is usually too narrow, so it needn't be nearer the real one than the gap without."], "values": {"filled_shells": {"Cs 5p": {"electrons_per_atom": 6.0, "centre_eV": -6.85, "lower_mark_eV": -7.1, "upper_mark_eV": -6.6}, "Sn 5s": {"electrons_per_atom": 1.2, "centre_eV": -7.85, "lower_mark_eV": -14.8, "upper_mark_eV": -6.6}, "Sn 5p": {"electrons_per_atom": 1.9, "centre_eV": null, "lower_mark_eV": null, "upper_mark_eV": -3.3}, "Br 4p": {"electrons_per_atom": 5.5, "centre_eV": -1.45, "lower_mark_eV": -3.5, "upper_mark_eV": -0.2}}, "shares_within_0.3_eV_of_the_valence_band_top_percent": {"Br 4p": 97, "the rest": 3}, "shares_within_0.3_eV_of_the_conduction_band_bottom_percent": {"Br 4p": 55, "Sn 5s": 38, "the rest": 7}, "shares_of_the_highest_filled_state_percent": {"Br 4p": 98, "the rest": 2}, "shares_of_the_lowest_empty_state_percent": {"Br 4p": 54, "Sn 5s": 39, "the rest": 7}}, "structure": {"cell": {"a": 10.553, "c": 7.578}, "sites": [["Cs", "2a", 0, 0, 0], ["Cs", "4h", 0.1745, 0.6745, 0.5], ["Sn", "2d", 0, 0.5, 0], ["Br", "2b", 0, 0, 0.5], ["Br", "4g", 0.1734, 0.6734, 0], ["Br", "8k", 0.3773, 0.8773, 0.2479]], "relaxed_in": "r²SCAN+rVV10", "starting_structure": "a calculated one from the Alexandria database"}, "ground_state": {"method": "r²SCAN+rVV10", "program": "our DFT code", "energy_above_hull_meV_per_atom": 54, "magnetic_order": "none"}, "notes_on_the_results": {"notes": ["Part of Sn 5p lies far down, among the s bands, which pull its lower mark down to −14.2 eV, and can pull its centre too, which comes out at −6.32 eV, so neither is given as a value.", "The highest energy at which Cs 5p holds most of the states is −6.41 eV, and the next band begins 2.60 eV above that."]}, "run_times": {"this_property": ["Our DFT code, r²SCAN+rVV10 single point with density of states (22 atoms, 36 k-points, 288-point k-mesh for the density of states): 62 s on 16 vCPUs (Intel Xeon)."]}}